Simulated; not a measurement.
{"formula": "Mg3ZnBi", "space_group": "P2_1/m", "property": "orbital make-up of the electronic states", "method": {"name": "r²SCAN, with Löwdin's projections of the states", "program": "our DFT code", "known_error": "In our tests on 61 crystals, our DFT code and VASP agreed within 0.05 eV on a centre and 1 point on a share nine times in ten, but another choice of orbitals often changes a share by 10 to 60% of itself, and typically moves a centre by 0.1 eV, or by 0.3 for an early metal's d and 0.7 for a metal's p."}, "notes": ["Our DFT code projects the states on free atoms' orbitals, made orthogonal by Löwdin's method, and our own script averages over energy, so counts and shares are approximate.", "A shell's centre is the mean energy of the middle 80% of its filled states, over all its element's atoms, and its marks are the means around their 10% and 90% points. Its count includes its share of the bonds, so a formally empty shell has one too.", "In our tests against measurement (in arXiv:1505.05245 and arXiv:2007.11150), r²SCAN put the d states of Zn and Cd 1.6 to 3.2 eV too high.", "Energies are from the Fermi level, and states are counted down to −17 eV. A shell may have gaps between its marks, so its centre is a mean and needn't be a level. Weight in a distant band can pull a mark far out, and the centre too.", "Densities of states are of both spins, and are converged to about 5%, except beside narrow peaks and in dips. Those at the Fermi level are averaged over about 0.1 eV, so beside a steep edge they take in its tail.", "These states are calculated without spin–orbit coupling, which would split Bi 6p."], "caution": "Some of these results are doubtful; see the notes after them.", "values": {"filled_shells": {"Zn 3d": {"electrons_per_atom": 10.0, "centre_eV": -7.69, "lower_mark_eV": -8.1, "upper_mark_eV": -7.4}, "Bi 6s": {"electrons_per_atom": 1.9, "centre_eV": -11.49, "lower_mark_eV": -11.9, "upper_mark_eV": -8.0}, "Bi 6p": {"electrons_per_atom": 4.7, "centre_eV": -3.06, "lower_mark_eV": -5.1, "upper_mark_eV": -1.2}}, "states_at_the_fermi_level_per_eV_per_atom": 0.27, "mean_states_per_eV_per_atom_in_ranges_from_the_fermi_level": {"−1.5 to 0 eV": 0.32, "−0.3 to 0 eV": 0.28, "0 to 0.3 eV": 0.29, "0 to 1.5 eV": 0.34}, "shares_at_the_fermi_level_percent": {"Bi 6p": 16, "Bi 6s": 1, "the rest": 82}, "states_at_the_fermi_level_per_eV_per_atom_of_its_element": {"Zn 3d": 0.005, "Bi 6s": 0.013, "Bi 6p": 0.22}}, "structure": {"cell": {"a": 7.573, "b": 4.379, "c": 7.574, "beta": 113.8}, "sites": [["Mg", "2e", 0.0595, 0.25, 0.1637], ["Mg", "2e", 0.6155, 0.25, 0.8279], ["Mg", "2e", 0.792, 0.25, 0.4828], ["Zn", "2e", 0.4129, 0.25, 0.4359], ["Bi", "2e", 0.2025, 0.25, 0.8243]], "relaxed_in": "r²SCAN", "starting_structure": "a calculated one from the Alexandria database"}, "ground_state": {"method": "r²SCAN", "program": "our DFT code", "energy_above_hull_meV_per_atom": 88, "magnetic_order": "none"}, "notes_on_the_results": {"notes": ["Within 1.5 eV of the Fermi level the density of states, per eV and atom and averaged over about 0.1 eV, is highest (0.40) at the upper end of that range. Within 1.5 eV of the Fermi level it is lowest (0.26) at −0.05 eV.", "The rest of the states lies in shells that aren't named, such as most elements' outer s, or in no orbital, as between the atoms. At the Fermi level it is so large that the named shells are a poor description. Most metals' empty p shells aren't projected on, so their neighbours' counts and shares take in part of that weight."]}, "run_times": {"this_property": ["Our DFT code, r²SCAN single point with density of states (10 atoms, 200 k-points, 1,500-point k-mesh for the density of states): 36 s on 16 vCPUs (AMD EPYC)."]}}